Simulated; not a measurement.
{"formula": "BaTa2F12", "space_group": "P1", "property": "large polarons", "method": {"name": "r²SCAN, by Fröhlich's model and Feynman's solution of it, from the band masses, the Born charges and the vibrations at Γ", "program": "dft", "known_error": "In our tests on six simple semiconductors and halides, the electrons' coupling lay within 20% of the value that follows from measurements in five (listed by Devreese, arXiv:cond-mat/0004497) and was half of it in CuCl (whose measured phonon we took from memory), and holes, edges of d or f bands and compounds of Pb, Bi or Po weren't tested."}, "notes": ["Spin–orbit coupling is left out. Where an edge is made of the levels of Ta, other than s levels, it can change that carrier's mass severalfold, and the other values change with the mass.", "Masses are in electron masses, at the polar phonons' energy from each band edge, and α is the Fröhlich coupling. The model leaves out short-range forces, which can trap a carrier whatever its α.", "The remaining notes are on the crystal's structure and ground state.", "The gap of a halide in r²SCAN is typically 25 to 35% too narrow, by our tests.", "With spin–orbit coupling a gap in r²SCAN is usually too narrow, so it needn't be nearer the real one than the gap without."], "caution": "Some of these results are doubtful; see the notes after them.", "values": {"electron_frohlich_coupling": 31.4, "electron_polaron_binding_meV": null, "electron_polaron_mass_m_e": null, "hole_frohlich_coupling": 30.3, "hole_polaron_binding_meV": null, "hole_polaron_mass_m_e": null, "mean_longitudinal_polar_phonon_meV": 38}, "structure": {"cell": {"a": 5.709, "b": 5.693, "c": 8.737, "alpha": 79, "beta": 85.67, "gamma": 62.99}, "sites": [["Ba", "1a", 0, 0, 0], ["Ta", "1a", 0.36, 0.2672, 0.2193], ["Ta", "1a", 0.3335, 0.4611, 0.6353], ["F", "1a", 0.0033, 0.7026, 0.552], ["F", "1a", 0.1276, 0.1259, 0.3004], ["F", "1a", 0.2295, 0.622, 0.2594], ["F", "1a", 0.1741, 0.2533, 0.7581], ["F", "1a", 0.4461, 1.0127, 0.0739], ["F", "1a", 0.2744, 0.6879, 0.7814], ["F", "1a", 0.3807, 0.239, 0.4725], ["F", "1a", 0.5485, 0.4077, 0.0588], ["F", "1a", 0.5295, 0.6024, 0.5055], ["F", "1a", 0.7087, 0.0223, 0.2817], ["F", "1a", 0.651, 0.1984, 0.7484], ["F", "1a", 1.0733, 0.4689, 0.0595]], "relaxed_in": "r²SCAN", "starting_structure": "a calculated one from the Open Quantum Materials Database"}, "ground_state": {"method": "r²SCAN", "program": "dft", "energy_above_hull_meV_per_atom": 25, "magnetic_order": "none"}, "notes_on_the_results": {"notes": ["ε∞ is 2.12 and ε₀ is 6.12, and 1/ε∞ − 1/ε₀, as a mean over directions, is 0.304. The longitudinal polar modes that screen most lie between 15 and 84 meV. One mean stands for them only roughly.", "Electrons, at Γ: the conductivity mass is 23, and α uses ⟨√m⟩² = 26. Summed over the polar modes, α is 31.40, and with a mean phonon of 38 meV the length √(ħ/2mω) is 2.0 Å. The polaron is bound by 4060 meV, and its mass is 630000. With the band's anisotropy, the coupling is taken to add to the polaron's mass as α = 34.59 would in a round band. By direction and band, the masses run from about 13 to 53 or more, so one mass stands for them only roughly. The polaron's binding and mass count as no value, since so strongly coupled a carrier may well trap itself and hop, which a large polaron's model doesn't describe.", "Holes, at Γ: the conductivity mass is 16, and α uses ⟨√m⟩² = 24. Summed over the polar modes, α is 30.29, and with a mean phonon of 38 meV the length √(ħ/2mω) is 2.1 Å. The polaron is bound by 3780 meV, and its mass is 1400000. With the band's anisotropy, the coupling is taken to add to the polaron's mass as α = 45.90 would in a round band. By direction and band, the masses run from about 4.9 to 96 or more, so one mass stands for them only roughly. The polaron's binding and mass count as no value, since so strongly coupled a carrier may well trap itself and hop, which a large polaron's model doesn't describe.", "The remaining notes are on the crystal's structure and ground state.", "The crystal's relaxation moved far from the starting structure."]}, "run_times": {"this_property": ["r²SCAN DFPT Γ-point phonons, permittivity and Born charges with their ground state (15 atoms, 40 k-points, further k-points of its own for the field's response): 26 s on 16 vCPUs (AMD EPYC).", "r²SCAN single point with band energies (15 atoms, 40 k-points, bands at 189 k-points): 10 s on 16 vCPUs (AMD EPYC).", "Together these used 9.6 vCPU-minutes."]}}